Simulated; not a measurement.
{"formula": "ZrTaIr2", "space_group": "Amm2", "property": "plasma frequency and Fermi velocity", "method": {"name": "r²SCAN", "program": "The DFT code and BoltzTraP2 26.3.1", "known_error": "In our tests on 28 metals, its plasma frequencies missed the measured ones by 13% in the median and were mostly too high, most of all in the magnets Fe and FeSn, at 1.7 and 2.6 times the measured."}, "notes": ["BoltzTraP2 interpolated the bands from 484 irreducible k-points. The sums over the Fermi surface are at 300 K, without spin–orbit coupling. The plasma frequency is Drude's, unscreened. All electrons are taken to have one mean free path λ, which isn't calculated. Correlations that make electrons heavier are left out."], "structure": {"cell": {"a": 4.378, "b": 3.091, "c": 10.212}, "sites": [["Zr", "2a", 0, 0, 0], ["Ta", "2b", 0.5, 0, 0.2885], ["Ir", "2a", 0, 0, 0.7394], ["Ir", "2b", 0.5, 0, 0.5535]], "relaxed_in": "r²SCAN", "starting_structure": "a calculated one from the Alexandria database"}, "values": {"plasma_frequency_eV": 4.35, "rms_fermi_velocity_1e5_m_per_s": 4.74, "resistivity_times_mean_free_path_1e-16_ohm_m2": 13.3, "lowest_plasma_frequency_eV": 2.98, "highest_plasma_frequency_eV": 5.34, "resistivity_times_mean_free_path_along_best_axis_1e-16_ohm_m2": 9.22, "resistivity_times_mean_free_path_along_worst_axis_1e-16_ohm_m2": 25.6}, "ground_state": {"method": "r²SCAN", "program": "dft", "energy_above_hull_meV_per_atom": 38, "magnetic_order": "none"}, "notes_on_the_results": {"notes": ["The plasma frequency is 5.34 eV along b, 4.41 along a and 2.98 along c, with a root mean square of 4.35. On their own k-mesh, these sums have 0.56 states per eV and atom at the Fermi level.", "The resistivity times λ is 9.22 × 10⁻¹⁶ Ω m² along b, 12.8 along a and 25.6 along c, with a harmonic mean of 13.3.", "The remaining notes are on the crystal's structure and ground state.", "The crystal's relaxation began in space group Pm with 4 atoms in the primitive cell, and ended within 0.03 Å of the higher symmetry of space group Amm2."]}, "run_times": {"this_property": ["r²SCAN single point with band energies, 3 runs (4 atoms, 648 k-points): from 17 s (bands at 192 k-points) to 25 s (bands at 320 k-points) on 4 vCPUs, summing to 61 s.", "BoltzTraP2, band interpolation and Boltzmann transport, 2 runs (4 atoms): 5 s (4 bands, 192 irreducible k-points) and 6 s (5 bands, 484 irreducible k-points) on 4 vCPUs (AMD EPYC).", "Together these used 4.8 vCPU-minutes."]}}